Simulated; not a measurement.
{"formula": "Ni7AlSb2As2", "space_group": "I4/mmm", "property": "electric field gradients and quadrupole couplings", "method": {"name": "r²SCAN", "program": "our DFT code", "known_error": "In our tests on 74 crystals, 83 quadrupole couplings of various elements lay typically 10% from the measured ones, and within 25% four times in five, though small ones can be far off."}, "notes": ["The gradients are for atoms at rest. Vzz is the tensor's principal value of largest size. A coupling is the size of eQVzz/h, for the isotope's tabulated quadrupole moment Q (Stone, IAEA, INDC(NDS)-0833, 2021). A site's number counts its element's sites in the structure's order.", "Spin–orbit coupling is left out, which can move the gradients at and beside Sb. In our tests it moved some heavy elements' by next to nothing, and Bi's in Bi₂Se₃ by over half."], "caution": "Some of these results are doubtful; see the notes after them.", "structure": {"cell": {"a": 3.588, "c": 28.146}, "sites": [["Ni", "2a", 0, 0, 0], ["Ni", "4e", 0, 0, 0.1955], ["Ni", "8g", 0, 0.5, 0.062], ["Al", "2b", 0, 0, 0.5], ["Sb", "4e", 0, 0, 0.288], ["As", "4e", 0, 0, 0.113]], "relaxed_in": "r²SCAN", "starting_structure": "a calculated one from the Alexandria database"}, "values": {"sites": {"Ni1": {"Vzz_1e21_V_per_m2": -3.85, "asymmetry": 0.0, "isotope": "61Ni", "quadrupole_coupling_size_MHz": 15.1, "highest_NQR_line_MHz": 7.55}, "Ni2": {"Vzz_1e21_V_per_m2": -4.63, "asymmetry": 0.0, "isotope": "61Ni", "quadrupole_coupling_size_MHz": 18.1, "highest_NQR_line_MHz": 9.07}, "Ni3": {"Vzz_1e21_V_per_m2": -1.18, "asymmetry": 0.65, "isotope": "61Ni", "quadrupole_coupling_size_MHz": 4.62, "highest_NQR_line_MHz": 2.47}, "Al": {"Vzz_1e21_V_per_m2": -0.33, "asymmetry": 0.0, "isotope": "27Al", "quadrupole_coupling_size_MHz": 1.16, "highest_NQR_line_MHz": 0.348}, "Sb": {"Vzz_1e21_V_per_m2": 4.14, "asymmetry": 0.0, "isotope": "121Sb", "quadrupole_coupling_size_MHz": 54.4, "highest_NQR_line_MHz": 16.3}, "As": {"Vzz_1e21_V_per_m2": -7.88, "asymmetry": 0.0, "Vzz_axis": "along c (towards a neighbouring Ni)", "isotope": "75As", "quadrupole_coupling_size_MHz": 59.3, "highest_NQR_line_MHz": 29.6}}}, "ground_state": {"method": "r²SCAN", "program": "our DFT code", "energy_above_hull_meV_per_atom": 55, "magnetic_order": "none"}, "notes_on_the_results": {"notes": ["By Löwdin's projections, As's p orbital along the axis of Vzz holds 1.31 electrons, and the two across it 1.20 each on average. These counts move charge from anions to cations, so they compare only between sites with like neighbours, and to about 0.03 electron. In our tests an imbalance of under 0.2 electron followed the gradient poorly.", "The gradient at Ni1, Ni2 and Ni3 is less sure than the known error says. In our repeats of gradients over 0.3 × 10²¹ V/m² that passed our other checks, our DFT code's and VASP's sizes differed by over a quarter at 17 of 48 sites of Ni and 12 of 44 of Ir, against 4% of all others.", "At Ni1, Ni2, Ni3, Al and Sb, a coarser mesh of k-points may change the gradient by up to a quarter, or by 0.04 × 10²¹ V/m² where it is small."]}, "run_times": {"this_property": ["Our DFT code, r²SCAN single point with electric field gradients (12 atoms, 1,323 k-points): 19 s on 16 vCPUs (Intel Xeon).", "Our DFT code, r²SCAN single point with electric field gradients (12 atoms, 484 k-points): 32 s on 4 vCPUs (Intel Xeon).", "Our DFT code, r²SCAN single point (12 atoms, 484 k-points): 78 s on 4 vCPUs (Intel Xeon).", "Together these used 12 vCPU-minutes."]}}